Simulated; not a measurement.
{"formula": "KPb2InBr6", "space_group": "R3", "property": "effective masses", "method": {"name": "r²SCAN+rVV10 without spin–orbit coupling or phonons, as the bare bands' conductivity masses, averaged over each edge's carriers at 300 K", "program": "The DFT code and BoltzTraP2 26.3.1", "known_error": "Without spin–orbit coupling, masses in compounds of Tl, Pb, Bi, Po or At can be far off, and in our tests on two lead chalcogenides were about four times the measured ones or more."}, "notes": ["A carrier's mass is the harmonic mean over directions.", "The distance to the next band is the least at one k-point, among the states within 0.1 eV of the edge.", "Spin–orbit coupling on its heavy atoms can change the masses markedly.", "Coordinates of k are in the reciprocal axes of the conventional cell.", "The remaining notes are on the crystal's structure and ground state.", "Without spin–orbit coupling, the gap in r²SCAN+rVV10 of a halide of Tl or Pb is typically about 10% too narrow.", "With spin–orbit coupling a gap in r²SCAN+rVV10 is usually too narrow, so it needn't be nearer the real one than the gap without."], "structure": {"cell": {"a": 8.115, "c": 19.519}, "sites": [["K", "3a", 0, 0, 0], ["Pb", "3a", 0, 0, 0.2189], ["Pb", "3a", 0, 0, 0.7176], ["In", "3a", 0, 0, 0.499], ["Br", "9b", 0.066, 0.3657, 0.2865], ["Br", "9b", 0.0735, 0.7169, 0.7909]], "relaxed_in": "r²SCAN+rVV10", "starting_structure": "a calculated one from the Alexandria database"}, "values": {"electron_mass_mₑ": 1.0, "electron_masses_by_direction_mₑ": {"in the ab plane": 0.89, "along c": 1.4}, "electron_density_of_states_mass_mₑ": 3.0, "effective_density_of_conduction_states_at_300_K_per_cm3": 1.3e+20, "conduction_bottom_at": "near k = (0.09, 0.07, 0.07)", "distance_to_the_next_conduction_band_eV": 0.0, "hole_mass_mₑ": 2.7, "hole_masses_by_direction_mₑ": {"in the ab plane": 3.1, "along c": 2.1}, "hole_density_of_states_mass_mₑ": 2.5, "effective_density_of_valence_states_at_300_K_per_cm3": 1e+20, "valence_top_at": "zone-boundary point k = (0, 0, 1.5)", "distance_to_the_next_valence_band_eV": 0.44}, "ground_state": {"method": "r²SCAN+rVV10", "program": "dft", "energy_above_hull_meV_per_atom": 60, "magnetic_order": "none"}, "run_times": {"this_property": ["r²SCAN+rVV10 single point with band energies, 2 runs (10 atoms, 3×3×3 k-mesh): 9 s (bands at 1 k-point) and 20 s (bands at 23 k-points) on 4 vCPUs (Intel Xeon).", "r²SCAN+rVV10 single point with band energies, 5 runs (10 atoms, 3×3×3 k-mesh): from 18 s (bands at 185 k-points) to 48 s (bands at 320 k-points) on 16 vCPUs (Intel Xeon), summing to 2.3 min.", "BoltzTraP2, band interpolation and Boltzmann transport (10 atoms, 5 bands, 699 irreducible k-points): 19 s on 4 vCPUs (AMD EPYC).", "Together these used 39 vCPU-minutes."]}}